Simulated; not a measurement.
{"title": "On HfF₄(100), one Hf atom takes 1 OCH₃ in exchange for the surface's halide", "sort": "ligand exchange", "process": "A model of a step in thermal atomic layer etching. Materials and reagents are varied systematically, so this pair needn't be a known or workable etch.", "surface": "HfF₄(100). The reacting atom is one of the top Hf atoms, chosen for its low coordination. It starts with 6 F as neighbours, of which 1 F is terminal.", "notation": "Each energy is that of its equation's right side less the left, so it's negative where energy is released. What isn't in square brackets is a gas.", "series": [{"series": "On fluorides and fluorinated surfaces, a metal atom takes 1 OCH₃ in exchange for the surface's halide", "what_changes": "the surface", "here": "HfF₄(100)"}, {"series": "On surfaces of HfF₄, a metal atom takes 1 OCH₃ in exchange for the surface's halide", "what_changes": "the face or the site", "here": "HfF₄(100)"}, {"series": "On HfF₄(100), one Hf atom takes 1 of an anionic ligand in exchange for the surface's halide", "what_changes": "the ligand", "here": "OCH₃"}, {"series": "On HfF₄(100), one Hf atom takes one OCH₃ after another", "what_changes": "their number", "here": 1}], "method": {"slab": "The slab was cut from the crystal, at r²SCAN+rVV10's lattice, as a stoichiometric and nonpolar one whose ending the learned potential PET-MAD chose. Both its sides were relaxed in r²SCAN+rVV10 before its lowest atoms were held. For this record DFT relaxed all but the 54 held atoms of the slab's 160 (Hf₃₂F₁₂₈), in a periodic cell of 12.51 by 12.51 Å at 104° (1.52 nm²) that is 32.5 Å high.", "dft": "Plane-wave PAW DFT in our DFT code, with a cutoff of 570 eV (around which the plane waves fade out), the Γ point alone, Gaussian smearing of 0.02 eV and a dipole correction. Each gas is one molecule in a box, at the same cutoff. Structures were converged on r²SCAN+rVV10's own forces, to 0.03 eV/Å unless a doubt says otherwise, by our optimiser, in which a learned potential only chooses the next point. Each energy is then a single point with a search for lower electronic states, magnetic ones included. The values in HSE06-D3(BJ), rev-vdW-DF2, RPBE and ωB97M-V are such single points on r²SCAN+rVV10's structures, and not those methods' own minima or saddles. RPBE has no dispersion term, so can put a state that dispersion binds, as it does a large adsorbed molecule, far too high.", "search": "Each changed surface was searched with the potential PET-MAD-S 1.6, learned from r²SCAN without spin, with D3(BJ) added, in 144 to 480 relaxations from random starts, short hot dynamics, ligands placed anew and hops of anions. Only forms in which every ligand is whole and bonded to the reacting atom, and no other metal atom has moved by over 1.6 Å, were counted. Those counts include a deeper search, from new starts and with more moves of anions, for the surface without its Hf atom and 4 F. The vacancy was also searched without the limit on moves, which gained 0.1 eV at most. Molecules' shapes and spins were searched with the learned potential OrbMol-v2. DFT relaxed the lowest one or few of each, and its own lowest is given. A lower form may exist.", "crystal": "The bulk crystal is HfF₄ in the space group C2/c, relaxed in r²SCAN+rVV10, with a 3×3×4 mesh of k-points."}, "known_errors": ["This sort missed our check against the temperatures at which chlorosilanes and TiCl₄ begin to etch fluoride powders, which tests only an order. Over 17 cases, the energy of an atom's whole removal from one flat face in r²SCAN+rVV10 put 28 of 38 like pairs (74%) in the measured order, where the mark was 75% and chance gives 50%. Those cases rest on seven slabs, and no other ligand or sort of surface was tested.", "A search with twice the effort and another seed led DFT to a form of one of the changed surfaces over 0.1 eV lower in 11 of 46 repeated cases (by up to 1.33 eV). Those repeats were made without any deeper search. On halides, slabs with 1.5 to 2.1 times the atoms changed 12 cases' energies by 0.076 eV on average (2.1% of their mean size), and by at most 0.22. VASP, on the same structures and where it found the same total moments, changed 26 cases' energies by 0.035 eV on average (1.3% of their mean size), and by at most 0.18. A finer k-mesh changed 24 cases' energies by 0.007 eV on average (0.2% of their mean size), and by at most 0.08.", "With two or more ligands on the atom, one search alone can miss a far lower form. ", "Molecules and crystals passed our check of the changes between like cases, against measured or tabulated enthalpies, which include the vibrations that these energies lack. r²SCAN+rVV10's mean errors, with their shares of the enthalpies' mean size, were 0.17 eV (5%) for 19 sublimations of halides, 0.10 eV (9%) for 13 gaseous dimers and adducts, 0.31 eV (33%) for 9 gas reactions that each exchange two to four F for Cl (half of it from InF₃ alone) and 0.33 eV (35%) for 4 reactions that form gaseous acetylacetonates. In the first two groups its values mostly lie above the enthalpies. On r²SCAN+rVV10's structures the four shares were 4, 8, 50 and 52% in HSE06-D3(BJ); 11, 10, 39 and 46% in rev-vdW-DF2; 43, 42, 41 and 53% in RPBE; 4, 5, 35 and 24% in ωB97M-V.", "Energies are electronic ones, extrapolated to no smearing, with no zero-point, thermal or entropy terms and no spin–orbit coupling. They hold for this slab and coverage, and the slab's size wasn't varied for this case.", "These are differences between minima. No barrier was calculated, nor any decomposition of the ligands, and each gas is the one written molecule, though some would condense or form larger ones."], "values": [{"quantity": "energy to take up the last ligand from its acid", "definition": "[the starting surface] + CH₃OH → [the surface with 1 OCH₃ on its Hf atom and 1 F fewer] + HF", "eV": {"r²SCAN+rVV10": -0.04, "HSE06-D3(BJ)": -0.1, "rev-vdW-DF2": -0.07, "RPBE": 0.15, "ωB97M-V": -0.07}, "agreement": "The 4 methods with dispersion agree on the sign, and span 0.06 eV. RPBE, without dispersion, has the opposite sign to r²SCAN+rVV10."}, {"quantity": "energy for the atom to leave with its ligands", "definition": "[the surface with 1 OCH₃ on its Hf atom and 1 F fewer] → [the surface without its Hf atom and 4 F] + HfF₃(OCH₃)", "eV": {"r²SCAN+rVV10": 4.05, "HSE06-D3(BJ)": 3.64, "rev-vdW-DF2": 3.1, "RPBE": 1.07, "ωB97M-V": 4.08}, "agreement": "The 4 methods with dispersion agree on the sign, and span 0.98 eV, or 24% of r²SCAN+rVV10's value. RPBE, without dispersion, has the same sign as r²SCAN+rVV10."}, {"quantity": "energy for the atom to leave as its plain halide", "definition": "[the starting surface] → [the surface without its Hf atom and 4 F] + HfF₄", "eV": {"r²SCAN+rVV10": 3.65, "HSE06-D3(BJ)": 3.23, "rev-vdW-DF2": 2.69, "RPBE": 0.81, "ωB97M-V": 3.69}, "agreement": "The 4 methods with dispersion agree on the sign, and span 1.00 eV, or 27% of r²SCAN+rVV10's value. RPBE, without dispersion, has the same sign as r²SCAN+rVV10."}, {"quantity": "energy of the whole removal from this site", "definition": "[the starting surface] + CH₃OH → [the surface without its Hf atom and 4 F] + HfF₃(OCH₃) + HF", "eV": {"r²SCAN+rVV10": 4.01, "HSE06-D3(BJ)": 3.54, "rev-vdW-DF2": 3.03, "RPBE": 1.22, "ωB97M-V": 4.02}, "agreement": "The 4 methods with dispersion agree on the sign, and span 0.99 eV, or 25% of r²SCAN+rVV10's value. RPBE, without dispersion, has the same sign as r²SCAN+rVV10."}, {"quantity": "energy of the whole removal from the bulk crystal", "definition": "[one Hf atom's share of the bulk crystal] + CH₃OH → HfF₃(OCH₃) + HF", "eV": {"r²SCAN+rVV10": 3.09, "HSE06-D3(BJ)": 2.7, "rev-vdW-DF2": 2.31, "RPBE": 0.9, "ωB97M-V": 3.1}, "agreement": "The 4 methods with dispersion agree on the sign, and span 0.79 eV, or 26% of r²SCAN+rVV10's value. RPBE, without dispersion, has the same sign as r²SCAN+rVV10."}, {"quantity": "energy to take up the last ligand from another reagent", "definition": "[the starting surface] + Si(CH₃)₃(OCH₃) → [the surface with 1 OCH₃ on its Hf atom and 1 F fewer] + SiF(CH₃)₃", "eV": {"r²SCAN+rVV10": -0.59, "HSE06-D3(BJ)": -0.6, "rev-vdW-DF2": -0.57, "RPBE": -0.47, "ωB97M-V": -0.58}, "agreement": "The 4 methods with dispersion agree on the sign, and span 0.03 eV, or 5% of r²SCAN+rVV10's value. RPBE, without dispersion, has the same sign as r²SCAN+rVV10."}, {"quantity": "energy of the whole removal from this site by that reagent", "definition": "[the starting surface] + Si(CH₃)₃(OCH₃) → [the surface without its Hf atom and 4 F] + HfF₃(OCH₃) + SiF(CH₃)₃", "eV": {"r²SCAN+rVV10": 3.46, "HSE06-D3(BJ)": 3.03, "rev-vdW-DF2": 2.52, "RPBE": 0.61, "ωB97M-V": 3.5}, "agreement": "The 4 methods with dispersion agree on the sign, and span 0.98 eV, or 28% of r²SCAN+rVV10's value. RPBE, without dispersion, has the same sign as r²SCAN+rVV10."}], "states": {"about": "All of these are r²SCAN+rVV10's, unless a key names another method. An atom's number is its place in the cell, and a bonded neighbour is any atom within about 1.3 times the sum of the covalent radii. A slab's gap and edges are those of the whole thin slab at its k-points, surface states and underside included, so they aren't the material's own. Where a molecule has no bound empty level, its LUMO is a state of its box. The dipole is the whole cell's, and is positive where its positive end is on top. Numbers differ from state to state. Positions are those of the reacting atom, its ligands and their bonded neighbours, or of the atoms around a vacancy, with the vacuum along +z.", "each": [{"state": "the starting surface", "formula": "Hf₃₂F₁₂₈", "bonded_neighbours_Å": {"Hf30": "F148 1.87, F128 2.01, F134 2.02, F117 2.02, F139 2.04, F109 2.11"}, "bonds_that_tie_it_to_the_surface_Å": {"Hf30": [2.01, 2.02, 2.02, 2.04, 2.11]}, "bader_charges_e": {"Hf30": 2.91}, "gap_eV": {"r²SCAN+rVV10": 6.05, "HSE06-D3(BJ)": 7.61}, "band_edges_from_the_vacuum_eV": {"r²SCAN+rVV10": {"highest_filled": -10.83, "lowest_empty": -4.78}, "HSE06-D3(BJ)": {"highest_filled": -11.99, "lowest_empty": -4.38}}, "dipole_e_Å": 0.0, "positions_Å": "Hf30 4.20 6.51 17.83; F109 5.38 6.00 16.17; F117 4.10 4.52 18.15; F128 5.95 7.34 18.35; F134 3.69 8.34 17.14; F139 2.76 6.08 16.46; F148 3.32 6.80 19.46"}, {"state": "the surface with 1 OCH₃ on its Hf atom and 1 F fewer", "formula": "Hf₃₂CH₃OF₁₂₇", "other_starts_relaxed_by_dft_lie_higher_by_eV": [0.0, 0.01, 0.2], "bonded_neighbours_Å": {"Hf30": "O160 1.85, F128 2.03, F147 2.04, F117 2.05, F138 2.05, F109 2.14"}, "bonds_that_tie_it_to_the_surface_Å": {"Hf30": [2.03, 2.04, 2.05, 2.05, 2.14]}, "ligands'_bonds_to_metal_atoms_Å": ["OCH₃: O160–Hf30 1.85"], "rise_from_its_starting_place_Å": 0.02, "bader_charges_e": {"Hf30": 2.84, "O160": -1.19, "sum over the ligands": -0.51}, "gap_eV": {"r²SCAN+rVV10": 4.33, "HSE06-D3(BJ)": 5.56}, "band_edges_from_the_vacuum_eV": {"r²SCAN+rVV10": {"highest_filled": -8.6, "lowest_empty": -4.27}, "HSE06-D3(BJ)": {"highest_filled": -9.42, "lowest_empty": -3.87}}, "dipole_e_Å": 0.43, "positions_Å": "Hf30 4.18 6.52 17.85; F109 5.39 6.00 16.17; F117 4.12 4.49 18.13; F128 5.95 7.36 18.38; F138 2.77 6.07 16.43; F147 3.75 8.35 17.04; O160 3.11 6.84 19.33; C161 2.16 7.03 20.36; H162 1.66 7.99 20.20; H163 1.44 6.22 20.34; H164 2.67 7.05 21.32"}, {"state": "CH₃OH", "formula": "CH₄O", "bonded_neighbours_Å": {"H1": "O2 0.96"}, "bader_charges_e": {"H1": 0.56, "O2": -1.11}}, {"state": "HF", "formula": "HF", "bonded_neighbours_Å": {"H1": "F2 0.92"}, "bader_charges_e": {"H1": 0.72, "F2": -0.72}}, {"state": "the surface without its Hf atom and 4 F", "formula": "Hf₃₁F₁₂₄", "other_starts_relaxed_by_dft_lie_higher_by_eV": [0.05, 0.13, 0.31], "bonded_neighbours_Å": {"F136": "Hf30 1.91", "F115": "Hf24 1.88", "Hf21": "F126 1.88, F138 1.89, F108 2.01, F109 2.11, F125 2.13, F112 2.14", "Hf24": "F115 1.88, F140 1.89, F141 2.03, F116 2.07, F121 2.11, F130 2.13", "Hf29": "F143 1.86, F129 2.03, F123 2.05, F128 2.06, F127 2.06, F137 2.08", "Hf22": "F52 2.02, F50 2.03, F112 2.04, F53 2.04, F45 2.08, F118 2.08, F111 2.09", "F126": "Hf21 1.88", "Hf25": "F139 1.88, F131 1.91, F122 2.13, F141 2.14, F117 2.15, F114 2.16, F108 2.20"}, "gap_eV": {"r²SCAN+rVV10": 5.8, "HSE06-D3(BJ)": 7.39}, "dipole_e_Å": -0.1, "positions_Å": "Hf21 -1.84 -3.47 17.81; Hf22 -2.16 -6.42 15.01; Hf24 2.93 2.53 17.92; Hf25 -0.41 0.39 17.89; Hf29 2.57 10.26 16.90; F115 2.97 4.06 19.01; F126 -1.27 -4.56 19.22; F136 2.88 6.15 16.21"}, {"state": "HfF₃(OCH₃)", "formula": "HfCH₃OF₃", "bonded_neighbours_Å": {"Hf1": "O5 1.88, F4 1.90, F2 1.90, F3 1.90"}, "bader_charges_e": {"Hf1": 2.74, "F2": -0.71, "F3": -0.71, "F4": -0.71, "O5": -1.25}, "homo_lumo_gap_eV": {"r²SCAN+rVV10": 7.13, "HSE06-D3(BJ)": 7.78}, "positions_Å": "Hf1 8.23 7.64 9.04; F2 8.88 6.08 8.16; F3 6.36 7.49 9.30; F4 9.09 7.81 10.72; O5 8.60 9.15 7.99; C6 8.89 10.29 7.21; H7 9.36 9.99 6.28; H8 7.96 10.83 6.98; H9 9.56 10.95 7.76"}, {"state": "HfF₄", "formula": "HfF₄", "bonded_neighbours_Å": {"Hf1": "F5 1.89, F2 1.89, F4 1.89, F3 1.89"}, "bader_charges_e": {"Hf1": 2.78, "F5": -0.69}}, {"state": "Si(CH₃)₃(OCH₃)", "formula": "SiC₄H₁₂O", "bonded_neighbours_Å": {"Si1": "O14 1.65, C6 1.86, C10 1.87, C2 1.87"}, "bader_charges_e": {"Si1": 3.05, "C10": -0.73, "O14": -1.42}}, {"state": "SiF(CH₃)₃", "formula": "SiC₃H₉F", "bonded_neighbours_Å": {"Si1": "F2 1.61, C11 1.86, C3 1.86, C7 1.86"}, "bader_charges_e": {"Si1": 3.06, "F2": -0.88, "C11": -0.75}}]}, "run_times": ["r²SCAN+rVV10 relaxation in our DFT code, with the learned potential PET-MAD choosing the steps, 13 runs (155 to 164 atoms): 59 to 803 s each on 16 vCPUs (AMD EPYC, Intel Xeon).", "r²SCAN+rVV10 single point in our DFT code, with a search for lower electronic states, 13 runs (155 to 164 atoms): 144 to 526 s each on 16 vCPUs (AMD EPYC, Intel Xeon).", "search for low forms with the learned potential PET-MAD and D3(BJ), 3 runs (155 to 164 atoms): 2,130 to 5,680 s each on 16 vCPUs (AMD EPYC, Intel Xeon).", "search for low forms with the learned potential PET-MAD and D3(BJ), 3 runs (155 to 160 atoms): 2,916 to 3,122 s each on 32 vCPUs (AMD EPYC).", "rev-vdW-DF2 single point in our DFT code, with a search for lower electronic states, 4 runs (155 to 164 atoms): 68 to 135 s each on 16 vCPUs (AMD EPYC, Intel Xeon).", "RPBE single point in our DFT code, with a search for lower electronic states, 4 runs (155 to 164 atoms): 55 to 103 s each on 16 vCPUs (AMD EPYC).", "HSE06-D3(BJ) single point in our DFT code, with a search for lower electronic states, 2 runs (155 to 160 atoms): 26 to 29 s each on one H200.", "ωB97M-V single point in our DFT code, with a search for lower electronic states, 2 runs (155 to 160 atoms): 72 to 75 s each on one H200.", "HSE06-D3(BJ) single point in our DFT code, with a search for lower electronic states (164 atoms): 1,011 s on 16 vCPUs (AMD EPYC).", "a run of our DFT code that needed more memory (164 atoms): 1,712 s on 16 vCPUs (Intel Xeon).", "ωB97M-V single point in our DFT code, with a search for lower electronic states (164 atoms): 3,555 s on 32 vCPUs (AMD EPYC 9755).", "search for a molecule's low forms with the learned potential OrbMol-v2, 6 runs (2 to 18 atoms): 9 to 34 s each on 8 vCPUs (AMD EPYC, Intel Xeon).", "r²SCAN+rVV10 relaxation of a molecule in our DFT code, with the learned potential OrbMol-v2 choosing the steps, 6 runs (2 to 18 atoms): 12 to 27 s each on 16 vCPUs (AMD EPYC).", "r²SCAN+rVV10 single point of a molecule in our DFT code, with a search for lower electronic states, 6 runs (2 to 18 atoms): 32 to 66 s each on 8 vCPUs (AMD EPYC).", "rev-vdW-DF2 single point of a molecule in our DFT code, with a search for lower electronic states, 6 runs (2 to 18 atoms): 18 to 58 s each on 8 vCPUs (AMD EPYC).", "RPBE single point of a molecule in our DFT code, with a search for lower electronic states, 6 runs (2 to 18 atoms): 9 to 42 s each on 8 vCPUs (AMD EPYC).", "HSE06-D3(BJ) single point of a molecule in our DFT code, with a search for lower electronic states, 3 runs (2 to 14 atoms): 19 to 38 s each on 8 vCPUs (AMD EPYC).", "ωB97M-V single point of a molecule in our DFT code, with a search for lower electronic states, 2 runs (2 to 6 atoms): 66 to 80 s each on 8 vCPUs (AMD EPYC).", "HSE06-D3(BJ) single point in our DFT code, with a search for lower electronic states (155 atoms): 26 s on one H100.", "ωB97M-V single point in our DFT code, with a search for lower electronic states (155 atoms): 77 s on one H100.", "HSE06-D3(BJ) single point of a molecule in our DFT code, with a search for lower electronic states, 3 runs (5 to 18 atoms): 9 to 11 s each on one H200.", "ωB97M-V single point of a molecule in our DFT code, with a search for lower electronic states, 3 runs (9 to 18 atoms): 18 to 20 s each on one H200.", "ωB97M-V single point of a molecule in our DFT code, with a search for lower electronic states (5 atoms): 17 s on one H100.", "a run of our DFT code that needed more memory (14 atoms): 55 s on 8 vCPUs (AMD EPYC).", "r²SCAN+rVV10 single point of the bulk crystal in our DFT code, with a search for lower electronic states (30 atoms): 32 s on 16 vCPUs (AMD EPYC).", "rev-vdW-DF2 single point of the bulk crystal in our DFT code, with a search for lower electronic states (30 atoms): 13 s on 16 vCPUs (AMD EPYC).", "RPBE single point of the bulk crystal in our DFT code, with a search for lower electronic states (30 atoms): 12 s on 16 vCPUs (AMD EPYC).", "HSE06-D3(BJ) single point of the bulk crystal in our DFT code, with a search for lower electronic states (30 atoms): 26 s on one H200.", "ωB97M-V single point of the bulk crystal in our DFT code, with a search for lower electronic states (30 atoms): 43 s on one H200."]}